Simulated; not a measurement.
{"formula": "BaMg2P2", "space_group": "P-3m1", "property": "surface energy and band edges", "of": {"face": "(1 0 -1 1)", "termination": "Mg, with P at 0.79 Å beneath it as cut"}, "method": {"name": "r²SCAN+rVV10 on a slab, with HSE06 for the band edges that are marked so", "program": "dft", "known_error": "In our tests on ten faces, ionisation energies were on average 0.4 eV off in HSE06 and 0.8 in r²SCAN, and up to 1.1 and 1.7 too low (MgO), and seven faces' affinities 0.3 and 0.4 eV off on average, and up to 0.9 and 1.2; the surface energy is untested."}, "notes": ["The cut breaks 5.4 Ba–P (3.27 Å) and 5.4 Mg–P (2.63 Å) bonds per nm², for the two new faces together.", "The slab is bare and stoichiometric. A learned potential (PET-OMat) chose its cut and starting positions, from which r²SCAN+rVV10 relaxed it, with its middle held. A reconstruction may have been missed.", "The remaining notes are on the crystal's structure and ground state.", "The gap in r²SCAN+rVV10 is typically 20 to 30% too narrow, by our tests."], "values": {"surface_energy_J_per_m2": 0.64, "ionisation_energy_eV": 3.77, "electron_affinity_eV": 2.32, "ionisation_energy_hse06_eV": 3.92, "electron_affinity_hse06_eV": 2.14, "gap_at_face_eV": 1.45, "tensile_surface_stress_averaged_over_directions_N_per_m": 0.5, "outer_atoms_move_out_from_slab_middle_A": {"Mg": -0.38}}, "structure": {"cell": {"a": 4.354, "c": 7.581}, "sites": [["Ba", "1a", 0, 0, 0], ["Mg", "2d", "1/3", "2/3", 0.3772], ["P", "2d", "1/3", "2/3", 0.7231]], "relaxed_in": "r²SCAN+rVV10", "starting_structure": "a calculated one from the Materials Project", "slab": {"atoms": 35, "thickness_A": 23.6, "surface_cell": {"a": 4.35, "b": 8.74, "gamma": 75.6}}}, "ground_state": {"method": "r²SCAN+rVV10", "program": "dft", "energy_above_hull_meV_per_atom": 0, "magnetic_order": "none"}, "run_times": {"this_property": ["The learned potential PET-OMat, first guess at the structure, which DFT may not use (5 atoms): 10 s on 4 vCPUs (Intel Xeon).", "The learned potential PET-OMat, screening and relaxations of candidate slabs, 3 runs (at most 128 atoms): from 21 s (1 face) to 1.9 min (12 faces) on 16 vCPUs (Intel Xeon), summing to 2.8 min.", "r²SCAN+rVV10 relaxation in a fixed cell (25 atoms, 8 k-points, cell with vacuum, 4 steps): 11 s on 16 vCPUs (AMD EPYC).", "r²SCAN+rVV10 single point (25 atoms, 15 k-points, cell with vacuum): 7 s on 16 vCPUs (AMD EPYC).", "r²SCAN+rVV10 single point (5 atoms, 120 k-points): 12 s on 4 vCPUs (Intel Xeon Platinum 8175M).", "r²SCAN+rVV10 relaxation in a fixed cell, 3 runs (cell with vacuum): from 7 s (15 atoms, 16 k-points, 2 steps) to 54 s (35 atoms, 8 k-points, 4 steps) on 4 vCPUs, summing to 75 s.", "r²SCAN+rVV10 relaxation in a fixed cell, 4 runs (cell with vacuum): from 18 s (20 atoms, 12 k-points, 5 steps) to 32 s (30 atoms, 18 k-points, 4 steps) on 16 vCPUs (Intel Xeon), summing to 96 s.", "r²SCAN+rVV10 single point, 9 runs: from 4 s (10 atoms, 25 k-points, cell with vacuum) to 46 s (35 atoms, 15 k-points, cell with vacuum) on 4 vCPUs, summing to 2.0 min.", "r²SCAN+rVV10 single point, 5 runs (cell with vacuum): from 12 s (20 atoms, 28 k-points) to 22 s (30 atoms, 28 k-points) on 16 vCPUs (Intel Xeon), summing to 83 s.", "r²SCAN+rVV10 single point with band energies, 4 runs (cell with vacuum): from 6 s (15 atoms, 25 k-points, bands at 16 k-points) to 65 s (35 atoms, 15 k-points, bands at 32 k-points) on 16 vCPUs (Intel Xeon), summing to 3.0 min.", "r²SCAN+rVV10 single point with band energies, 2 runs (5 atoms, bands at 1 k-point): 3 s (144 k-points) and 4 s (75 k-points) on 4 vCPUs.", "HSE06 single point (5 atoms, 144 k-points): 6 s on 16 vCPUs (AMD EPYC).", "HSE06 single point, 4 runs (cell with vacuum): from 8 s (10 atoms, 9 k-points) to 80 s (40 atoms, 4 k-points) on 16 vCPUs (Intel Xeon), summing to 3.6 min.", "Together these used 3.7 vCPU-hours.", "These runs were for 4 cuts of its faces together."]}}